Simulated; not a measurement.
{"series": "Rh(Me-amd)(CO)2* → Rh(Me-amd)(CO)* + CO* (Me-amd is N,N'-dimethylacetamidinate, C4H9N2) on Rh(111)", "what_changes": "the layer that covers the face", "about": "These values are gathered from the members' own records, and the series may have further members that aren't given here. A pair of members is compared in the methods that have both. The methods disagree on it if two put it in opposite orders, each by more than any stated margin, and it's otherwise too close to tell if one is within that margin. Signs are counted likewise. A percentage is null where the mean size is within the margin. Agreement between methods doesn't show that they're right.", "quantities": [{"quantity": "the top above the free molecule, in eV", "methods_and_checks": ["Plane-wave PAW DFT. rev-vdW-DF2 made the structures and vibrations, from starts that learned potentials proposed, and r²SCAN+rVV10, optB88-vdW and RPBE are single points on those structures. optB88-vdW is close kin to rev-vdW-DF2, so their agreement shows little. RPBE has no dispersion, so it binds large fragments too weakly, to the slab and to each other. A star marks what is adsorbed. Energies are electronic, with no zero-point energy unless they say so. PET-MAD ran with D3 dispersion. A covered cell keeps its whole layer, and no barrier to getting through that is counted. Against 15 barriers of small molecules on Ru, Rh, Ir and NiAl, derived from measurements (three are those of functionals that match molecular beams, one of them RPBE), the mean absolute error was 0.41 eV (46% of the mean size) in rev-vdW-DF2, 0.50 (55%) in r²SCAN+rVV10, 0.35 (39%) in optB88-vdW and 0.16 (18%) in RPBE. On average rev-vdW-DF2 put the 7 from the gas 0.56 eV (77%) too low, the 5 splittings on the surface 0.29 eV (31%) too low and the 3 recombinations 0.28 eV (22%) too high. In rev-vdW-DF2, 29 differences between them of over 0.2 eV (0.87 on average) were 58% off, and 86% had the right sign. So rev-vdW-DF2 missed our pass mark (0.2 eV and 25%, with differences under 50% off and 85% right in sign). RPBE met it. Trends between faces are barely tested. No measured case had a halogen, a precursor or a large ligand, or was on Mo or a silicide. That check is of clean faces. Among spectators only two values were checked, water's binding among O on Ru and CO's barrier to burning among O on Rh (with 0.44 of a layer, against the measured 0.5), and the mean absolute error was 0.18 eV (20% of the mean size) in rev-vdW-DF2, 0.33 (37%) in r²SCAN+rVV10, 0.18 (21%) in optB88-vdW and 0.27 (30%) in RPBE. These are too few for a pass."], "members": [{"member": "none", "rev-vdW-DF2": -3.36, "r²SCAN+rVV10": -3.95, "optB88-vdW": -3.3, "RPBE": -0.58}, {"member": "Me-amd*, 3 in the cell, or 1.9 a nm² (Me-amd is N,N'-dimethylacetamidinate, C4H9N2)", "note": "Its own record lists doubts.", "rev-vdW-DF2": -2.96, "r²SCAN+rVV10": -3.48, "optB88-vdW": -3.12, "RPBE": -0.64}, {"member": "C2H5*, 8 in the cell, or 5.1 a nm²", "note": "Its own record lists doubts.", "rev-vdW-DF2": -1.5, "r²SCAN+rVV10": -2.08, "optB88-vdW": -1.48, "RPBE": 1.81}, {"member": "NH*, 9 in the cell, or 5.7 a nm²", "note": "Its own record lists doubts.", "rev-vdW-DF2": -2.1, "r²SCAN+rVV10": -2.59, "optB88-vdW": -2.11, "RPBE": 0.04}, {"member": "CH3*, 10 in the cell, or 6.4 a nm²", "note": "Its own record lists doubts.", "rev-vdW-DF2": -2.37, "r²SCAN+rVV10": -2.8, "optB88-vdW": -2.6, "RPBE": 0.18}, {"member": "CO*, 12 in the cell, or 7.6 a nm²", "note": "Its own record lists doubts.", "rev-vdW-DF2": -2.5, "r²SCAN+rVV10": -3.3, "optB88-vdW": -2.63, "RPBE": 1.14}, {"member": "H*, 16 in the cell, or 10.2 a nm²", "note": "Its own record lists doubts.", "rev-vdW-DF2": -3.15, "r²SCAN+rVV10": -3.75, "optB88-vdW": -3.14, "RPBE": -0.48}, {"member": "O*, 16 in the cell, or 10.2 a nm²", "note": "Its own record lists doubts.", "rev-vdW-DF2": -1.51, "r²SCAN+rVV10": -2.08, "optB88-vdW": -1.64, "RPBE": 0.68}, {"member": "Si*, 16 in the cell, or 10.2 a nm²", "note": "Its own record lists doubts.", "rev-vdW-DF2": -2.51, "r²SCAN+rVV10": -3.23, "optB88-vdW": -2.52, "RPBE": -0.86}, {"member": "Al*, 18 in the cell, or 11.4 a nm²", "note": "Its own record lists doubts. ", "rev-vdW-DF2": -2.91, "r²SCAN+rVV10": -3.49, "optB88-vdW": -3.08, "RPBE": -1.12}, {"member": "Zn*, 25 in the cell, or 15.9 a nm²", "note": "Its own record lists doubts.", "rev-vdW-DF2": -0.4, "r²SCAN+rVV10": -0.86, "optB88-vdW": -0.55, "RPBE": 1.49}, {"member": "B*, 37 in the cell, or 23.5 a nm²", "note": "Its own record lists doubts. ", "rev-vdW-DF2": -1.53, "r²SCAN+rVV10": -1.73, "optB88-vdW": -1.3, "RPBE": 1.06}], "agreement": {"margin": 0.05, "all methods but RPBE": {"on_each_member's_sign": {"agree": 12, "disagree": 0}, "on_each_pair's_order": {"agree": 58, "disagree": 1, "too_close_to_tell": 7}}, "all methods": {"on_each_member's_sign": {"agree": 5, "disagree": 6, "too_close_to_tell": 1}, "on_each_pair's_order": {"agree": 47, "disagree": 16, "too_close_to_tell": 3}}, "r²SCAN+rVV10 against rev-vdW-DF2": {"on_each_member's_sign": {"agree": 12, "disagree": 0}, "on_each_pair's_order": {"agree": 61, "disagree": 0, "too_close_to_tell": 5}, "mean_difference": -0.545, "mean_absolute_difference_as_percent_of_the_mean_size": 24.4, "mean_absolute_difference_in_changes_between_members_as_percent_of_their_mean_size": 16.5}, "optB88-vdW against rev-vdW-DF2": {"on_each_member's_sign": {"agree": 12, "disagree": 0}, "on_each_pair's_order": {"agree": 58, "disagree": 1, "too_close_to_tell": 7}, "mean_difference": -0.0558, "mean_absolute_difference_as_percent_of_the_mean_size": 4.9, "mean_absolute_difference_in_changes_between_members_as_percent_of_their_mean_size": 14.7}, "RPBE against rev-vdW-DF2": {"on_each_member's_sign": {"agree": 5, "disagree": 6, "too_close_to_tell": 1}, "on_each_pair's_order": {"agree": 48, "disagree": 13, "too_close_to_tell": 5}, "mean_difference": 2.46, "mean_absolute_difference_as_percent_of_the_mean_size": 110.1, "mean_absolute_difference_in_changes_between_members_as_percent_of_their_mean_size": 69.7}}}]}